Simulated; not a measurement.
{"formula": "K3Zn2F7", "space_group": "I4/mmm", "property": "point defect", "of": {"defect": "interstitial K"}, "method": {"name": "HSE06 supercell at one k-point, with the atoms held where r²SCAN left them after a search in PBEsol, and corrected for its size", "program": "VASP 6.6.1, with our DFT code for the band gap and the permittivities, and pydefect 0.10.1 for the correction"}, "notes": ["Charges from +1 to −1 were calculated, in a supercell of 108 atoms whose images lie 12.1 Å apart. There, at one mean-value k-point, away from Γ, VASP relaxed six defect structures with PBEsol, and then, with r²SCAN, the best at each charge that the defect held. A relaxation stops, often at its first step in the second functional, once it is predicted to gain under 4 meV more in the first or 8 meV in the second, and that gain is counted. One that runs out of steps may have up to 50 meV left. The size correction (after Kumagai and Oba) uses a static permittivity of 5.9 to 8.2 by axis.", "Only its likeliest places were calculated, so a lower one may have been missed. Only the nearest neighbours are listed, so longer bonds may be left out.", "The remaining notes are on the crystal's structure and ground state.", "The gap of a halide in r²SCAN is typically 25 to 35% too narrow, by our tests."], "caution": "Some of these results are doubtful; see the notes after them.", "structure": {"cell": {"a": 4.05, "c": 21.085}, "sites": [["K", "2a", 0, 0, 0], ["K", "4e", 0, 0, 0.1844], ["Zn", "4e", 0, 0, 0.4035], ["F", "2b", 0, 0, 0.5], ["F", "4e", 0, 0, 0.3083], ["F", "8g", 0, 0.5, 0.0949]], "relaxed_in": "r²SCAN", "starting_structure": "a measured one from the Crystallography Open Database"}, "values": {"host_band_gap_eV": 6.63, "stable_charges": [1, 0], "transition_levels": [{"charges": "+1/0", "above_valence_band_eV": 6.5, "below_conduction_band_eV": 0.13, "kind": "shallow donor"}]}, "ground_state": {"method": "r²SCAN", "program": "our DFT code", "energy_above_hull_meV_per_atom": 0, "magnetic_order": "none"}, "notes_on_the_results": {"notes": ["VASP then ran HSE06 on two of the defect's structures and on the perfect cell, with the atoms held. Those are the states that were stable in r²SCAN or might become so, and the hybrid hasn't tested any other charge. The valence-band top is the perfect cell's highest level, moved by r²SCAN's step from its k-point to the true top, and the gap of 6.6 eV is HSE06's by our DFT code.", "As the Fermi level rises through the gap, the defect's charge goes from +1 to 0. (+1/0) is shallow: no deeper state of its electron was found, and a hydrogen-like model with a calculated band mass of 0.51 free-electron masses binds it by roughly 0.13 eV. No negative state was found to be stable in the gap.", "Counting from the valence-band top, the study from r²SCAN's energies, in the same gap, has (+1/0) shallow, about 0.13 eV from the conduction-band bottom by a hydrogen-like model.", "At a charge of +1, it has 6 F at 2.52 to 2.84 Å and 4 K at 2.83 to 2.87 Å.", "In HSE06 some of the charge is in a band at a charge of 0, so that state is left out.", "These further numbers aren't settled. A state at a charge of 0 isn't counted, since some of the charge is in a band. If it is counted, then by HSE06's own states, at +1 and 0, (+1/0) lies 0.10 eV below the conduction-band bottom. The energy of so spread an electron depends on the cell. At its one k-point, the perfect crystal's lowest empty level lies 0.27 eV above the conduction-band bottom, and the electron gains up to 0.08 eV by exchange with itself.", "A shallow level's depth isn't the hybrid's own, since the model takes its mass and permittivity from the study in r²SCAN. HSE06 often makes so wide a gap too narrow, by a few tenths of an eV or, in the widest, by over 2 eV, so levels may lie further from one edge or both than is given, and one just inside the true gap may be missed."], "on_the_method": {"known_error": "This sort of defect wasn't checked systematically, but donors' levels deeper than 0.1 eV were 0.3 eV from measured ones on average, and anion vacancies' 0.5 eV."}}, "run_times": {"this_property": ["Our DFT code, r²SCAN single point (12 atoms, 64 k-points): 5 s on 4 vCPUs (Intel Xeon 6975P-C).", "Our DFT code, HSE06 single point with band energies (12 atoms, 49 k-points, bands at 2 k-points): 28 s on 16 vCPUs (AMD EPYC).", "Our DFT code, r²SCAN single point with band energies (12 atoms, 147 k-points, bands at 4 k-points): 5 s on 4 vCPUs (Intel Xeon 6975P-C).", "Our DFT code, r²SCAN DFPT Γ-point phonons, permittivity and Born charges with their ground state (12 atoms, 64 k-points, further k-points of its own for the field's response): 53 s on 4 vCPUs (Intel Xeon 6975P-C).", "pydefect, finite-size charge corrections, 7 runs: 2 to 4 s each on 4 vCPUs, summing to 22 s.", "Its runs, timed or not, include those on the perfect crystal, and the semilocal search for the defect's structures."]}}